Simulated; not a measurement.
{"formula": "DyAuIn", "space_group": "P-62m", "property": "Bader charges", "method": {"name": "r²SCAN, with Bader's analysis of the density", "program": "our DFT code", "known_error": "In our tests on ten compounds of lanthanides with 4f in the core, our DFT code's charge on the lanthanide was 0.03 to 0.08 e higher than VASP's, and no other element's differed by more."}, "notes": ["Sites are numbered by element in the order of the structure's list, and are given only where an element's atoms differ by 0.05 e or more.", "A Bader charge is not an oxidation state: in a salt it's usually smaller, and in an alloy it also counts how the atoms share the space.", "Our own script averages the atoms' charges, and gives any maximum of the density on a bond between two like atoms of a non-metal or metalloid to those atoms.", "Electrons between the atoms, as in an electride, count as an atom's unless the density has a maximum there.", "The values leave out spin–orbit coupling.", "The remaining notes are on the crystal's structure and ground state.", "Dy is calculated as trivalent, with its 4f electrons held in the core, so their moment and levels are left out. Its PAW file is pslibrary's, regenerated with an added f projector that was set by agreement with VASP.", "The ground state's values with spin–orbit coupling are our DFT code's without it, plus the changes that VASP finds in r²SCAN, since our DFT code can't add it with our PAW files that hold 4f electrons in the core."], "caution": "The crystal's structure or ground state is in some doubt; see the notes after the results.", "values": {"mean_charges_e": {"Dy": 1.63, "Au": -1.63, "In": 0.0}, "charges_of_unlike_sites_e": {"Au1": -1.43, "Au2": -1.72}, "mean_basin_volumes_Å3": {"Dy": 17.2, "Au": 27.9, "In": 22.6}}, "structure": {"cell": {"a": 7.738, "c": 3.919}, "sites": [["Dy", "3f", 0.4034, 0, 0], ["Au", "1a", 0, 0, 0], ["Au", "2d", "1/3", "2/3", 0.5], ["In", "3g", 0.7378, 0, 0.5]], "relaxed_in": "r²SCAN", "starting_structure": "a measured one from the Crystallography Open Database"}, "ground_state": {"method": "r²SCAN", "program": "our DFT code", "energy_above_hull_meV_per_atom": 0, "magnetic_order_without_4f_moments": "none"}, "notes_on_the_results": {"notes": ["The remaining notes are on the crystal's structure and ground state.", "Learned potentials relaxed some other structures of this formula and put them higher, and DFT didn't calculate them, so one may still be lower."]}, "run_times": {"this_property": ["Our DFT code, r²SCAN single point with Bader charges (9 atoms, 637 k-points): 37 s on 4 vCPUs (AMD EPYC)."]}}